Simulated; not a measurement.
{"formula": "Ta4Fe3", "space_group": "I4/mmm", "property": "relaxed structure and formation energy", "method": {"name": "r²SCAN", "program": "dft", "known_error": "On magnetic metals in our tests, it missed measured formation enthalpies by 0.08 eV per atom and volumes by 2% on average. Its competing phases and elements may have used any of our builds. Put on one zero, their energies agreed within 0.13 meV per atom in nine of ten, but about one magnetic run in fifty ended in another state."}, "notes": ["A learned potential took the relaxation's first steps, and DFT finished it. No distortion of lower symmetry was looked for, except any that an order of spins or orbitals brings, so the crystal may be unstable against one.", "The values with spin–orbit coupling rest on a further run, with no atom moved and the spins started along c. All the others leave it out.", "The hull is built from a list of measured and predicted phases of these elements, in the same method. Most of those were relaxed by a learned potential and then loosely by DFT, which in a few left the potential's cell as it was.", "In our tests the cohesive energies of 22 transition metals missed by 0.4 eV per atom on average, and a compound carries its elements' errors in proportion.", "The states at the Fermi level are averaged over about 0.1 eV.", "A label such as Ta1 counts that element's sites, in the structure's order.", "The formation energy is relative to bcc Ta and ferromagnetic bcc Fe.", "r²SCAN puts the magnetic metals Cr, Fe and Co too low in energy beside many of their compounds, so one that has been made can seem unstable, most of all where that element is among its competing phases. In our tests, the formation energies of CoSb, Co₂P, Zr₂Co, HfCo₂, FeGe, FeSi and Cr₃Si lay about 0.1 to 0.2 eV per atom above measured ones, but those of Pt's alloys with Cr or Fe (CrPt₃, FePt, FePt₃ and Fe₃Pt) lay about as far below.", "r²SCAN can give a metal moments that are too large, or that the real one lacks, and can choose the wrong order."], "structure": {"cell": {"a": 3.106, "c": 22.014}, "sites": [["Ta", "4e", 0, 0, 0.1531], ["Ta", "4e", 0, 0, 0.4308], ["Fe", "2a", 0, 0, 0], ["Fe", "4e", 0, 0, 0.2811]], "relaxed_in": "r²SCAN", "before_relaxation": {"source": "a calculated one from the Alexandria database", "space_group": "I4/mmm", "cell": {"a": 3.114, "c": 21.966}, "sites": [["Ta", "4e", 0, 0, 0.1537], ["Ta", "4e", 0, 0, 0.4306], ["Fe", "2a", 0, 0, 0], ["Fe", "4e", 0, 0, 0.2816]]}}, "values": {"formation_energy_eV_per_atom": -0.04, "energy_above_hull_meV_per_atom": 43, "cohesive_energy_eV_per_atom": 6.59, "band_gap_eV": 0.0, "states_at_fermi_level_per_eV_per_atom": 0.52, "unenhanced_sommerfeld_coefficient_mJ_per_K2_per_mol_of_atoms": 1.23, "density_g_per_cm3": 13.94, "volume_Å3_per_atom": 15.17, "magnetic_order": "ferromagnetic", "kind_of_order_is_decided_in_this_method": true, "net_moment_μB_per_formula_unit": 4.07, "formation_energy_with_spin_orbit_eV_per_atom": -0.05, "band_gap_with_spin_orbit_eV": 0.0, "states_at_fermi_level_with_spin_orbit_per_eV_per_atom": 0.52, "dimensions_of_bonding": 3, "is_polar": false, "nearest_neighbours_Å": {"Fe–Fe": 2.59, "Ta–Fe": 2.63}, "neighbours": {"Ta1": "5 Fe (4 at 2.63 and 1 at 2.82 Å) and 8 Ta (4 at 2.87 and 4 at 3.11 Å)", "Ta2": "5 Fe (4 at 2.67 and 1 at 3.30 Å) and 9 Ta (4 at 2.87, 1 at 3.05 and 4 at 3.11 Å)", "Fe1": "8 Ta at 2.67 Å and 4 Fe at 3.11 Å", "Fe2": "4 Fe at 2.59 Å and 6 Ta (4 at 2.63, 1 at 2.82 and 1 at 3.30 Å) [4 more Fe at 3.11 Å]"}, "lowest_mixture_of_other_formulas": [{"formula": "Ta7Fe6", "space_group": "R-3m", "share_of_atoms": 0.929, "formation_energy_eV_per_atom": -0.089, "structure_is_from": "the Materials Project"}, {"formula": "Ta", "space_group": "P-42_1m", "share_of_atoms": 0.071, "formation_energy_eV_per_atom": -0.01, "lies_below_the_elements_reference": true, "structure_is_from": "the Materials Project"}], "energy_above_that_mixture_meV_per_atom": 43}, "notes_on_the_results": {"notes": ["Another structure of this formula, one from Alexandria in space group P6/mmm, lies 26 meV per atom below the crystal. That structure has a formation energy of −0.067 eV per atom and 15.0 Å³ per atom, and is listed with 7 atoms in its primitive cell. On its own mesh of k-points, that structure's gap is zero in r²SCAN."]}, "run_times": {"relaxation_and_ground_state": ["The learned potential PET-OMat, first guess at the structure, which DFT may not use (7 atoms): 7 s on 4 vCPUs (AMD EPYC).", "r²SCAN single point, 3 runs (7 atoms, spin-polarised): from 29 s to 46 s (both of those: 400 k-points, light settings) on 4 vCPUs (Intel Xeon), summing to 1.8 min.", "r²SCAN relaxation, 2 runs (spin-polarised): 14 s (14 atoms, 243 k-points, 7 steps) and 16 s (7 atoms, 400 k-points, 5 steps) on 16 vCPUs (Intel Xeon).", "r²SCAN single point, 12 runs: from 10 s (7 atoms, 400 k-points, spin-polarised, light settings) to 41 s (14 atoms, 200 k-points, spin-polarised, light settings) on 4 vCPUs (Intel Xeon), summing to 4.4 min.", "r²SCAN single point, 7 runs (14 atoms, spin-polarised): from 14 s (324 k-points, light settings) to 39 s (512 k-points) on 16 vCPUs (Intel Xeon), summing to 2.6 min.", "r²SCAN single point with band energies (7 atoms, 1,024 k-points, bands at 198 k-points, spin-polarised): 23 s on 16 vCPUs (Intel Xeon).", "r²SCAN single point with density of states (7 atoms, 200 k-points, 1,600-point k-mesh for the density of states, spin-polarised): 11 s on 16 vCPUs (Intel Xeon).", "r²SCAN+SOC single point with density of states (7 atoms, 200 k-points, 1,600-point k-mesh for the density of states): 24 s on 16 vCPUs (Intel Xeon).", "Together these used 90 vCPU-minutes."]}}